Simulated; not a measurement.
{"formula": "Ca2Pt3Ge", "space_group": "R-3m", "property": "electric field gradients and quadrupole couplings", "method": {"name": "r²SCAN", "program": "dft", "known_error": "These runs use's own PAW data, which differ from the ground state's."}, "notes": ["The gradients are for atoms at rest. Vzz is the tensor's principal value of largest size. A coupling is the size of eQVzz/h, for the isotope's tabulated quadrupole moment Q (Stone, IAEA, INDC(NDS)-0833, 2021).", "Spin–orbit coupling is left out, which can move the gradients at and beside Pt. In our tests it moved some heavy elements' by next to nothing, and Bi's in Bi₂Se₃ by over half.", "We haven't compared a gradient at Pt with measurement, so the known error doesn't cover it."], "caution": "Some of these results are doubtful; see the notes after them.", "values": {"sites": {"Ca": {"Vzz_1e21_V_per_m2": -0.28, "asymmetry": 0.0, "isotope": "43Ca", "quadrupole_coupling_size_MHz": 0.273, "highest_NQR_line_MHz": 0.059}, "Pt": {"Vzz_1e21_V_per_m2": -18.8, "asymmetry": 0.8, "Vzz_axis": "at right angles to c"}, "Ge": {"Vzz_1e21_V_per_m2": 0.51, "asymmetry": 0.0, "isotope": "73Ge", "quadrupole_coupling_size_MHz": 2.4, "highest_NQR_line_MHz": 0.4}}}, "structure": {"cell": {"a": 5.578, "c": 12.335}, "sites": [["Ca", "6c", 0, 0, 0.3746], ["Pt", "9d", 0.5, 0, 0.5], ["Ge", "3a", 0, 0, 0]], "relaxed_in": "r²SCAN", "starting_structure": "a calculated one from the Alexandria database"}, "ground_state": {"method": "r²SCAN", "program": "dft", "energy_above_hull_meV_per_atom": 5, "magnetic_order": "none"}, "notes_on_the_results": {"notes": ["By Löwdin's projections in the DFT code, Pt's d orbitals hold 9.05 electrons, and dxy + dx²−y² − (dxz + dyz)/2 − dz² is +0.10, with z along the axis of Vzz. These counts move charge from anions to cations, so they compare only between sites with like neighbours, and to about 0.03 electron. A positive imbalance makes Vzz more positive, but uneven p orbitals, which aren't counted, often outweigh it.", "The gradient at Pt is what is left of large parts that cancel.", "At Ca and Ge, a coarser mesh of k-points may change the gradient by up to a quarter, or by 0.04 × 10²¹ V/m² where it is small.", "Where the asymmetry is near 1, Vzz's sign and axis say little."]}, "run_times": {"this_property": ["r²SCAN single point with electric field gradients (6 atoms, 16×16×16 k-mesh): 42 s on 4 vCPUs (Intel Xeon).", "r²SCAN single point with electric field gradients on a coarser k-mesh as a check (6 atoms, 12×12×12 k-mesh): 43 s on 4 vCPUs (Intel Xeon).", "r²SCAN single point (6 atoms, 900 k-points): 15 s on 4 vCPUs (AMD EPYC).", "Together these used 6.7 vCPU-minutes."]}}